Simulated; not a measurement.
{"formula": "Co2ScSnO6", "space_group": "R3", "property": "magnetic ground state among collinear orders", "method": {"name": "r²SCAN+U (U = 2.3 eV on Co)", "program": "dft", "known_error": "On oxides and halides with a U in our tests, it told rightly whether a magnet has a net moment or is an antiferromagnet in 158 of 184, missed measured ordered moments by 0.3 μB on average, and gave an order to 10 of 11 that really have none. Its competing phases and elements may have used any of our builds. Put on one zero, their energies agreed within 0.13 meV per atom in nine of ten, but about one magnetic run in fifty ended in another state."}, "notes": ["The moments are spins alone, and a site's is that within a sphere whose radius is about 0.4 of its atom's shortest bond.", "A label such as Co1 counts that element's sites, in the structure's order.", "The values with spin–orbit coupling rest on a further run, with no atom moved and the spins started along c. All the others leave it out.", "In our tests on oxides, the gap in r²SCAN with a U missed measured ones by 0.5 eV on average, and was about as often too wide as too narrow."], "caution": "Some of these results are doubtful; see the notes after them.", "structure": {"cell": {"a": 5.152, "c": 13.982}, "sites": [["Co", "3a", 0, 0, 0], ["Co", "3a", 0, 0, 0.4823], ["Sc", "3a", 0, 0, 0.2022], ["Sn", "3a", 0, 0, 0.691], ["O", "9b", -0.0005, 0.2922, 0.0882], ["O", "9b", 0.0069, 0.6392, 0.262]], "relaxed_in": "r²SCAN+U (U = 2.3 eV on Co)", "starting_structure": "a calculated one from the Alexandria database"}, "values": {"magnetic_order": "ferromagnetic", "kind_of_order_is_decided_in_this_method": true, "net_moment_μB_per_formula_unit": 3.0, "magnetisation_T": 0.33, "site_moments_μB": {"Co1": 0.05, "Co2": 2.56, "O1": 0.03, "O2": 0.03}, "with_spin_orbit": {"sizes_of_spin_moments_μB": {"Co": {"from": 0.05, "to": 2.55}}, "net_spin_moment_μB_per_formula_unit": 3.0}, "without_it_on_the_same_k_points": {"sizes_of_spin_moments_μB": {"Co": {"from": 0.05, "to": 2.56}}, "net_spin_moment_μB_per_formula_unit": 3.0}, "list_of_orders": [{"order": "parallel spins", "energy_meV_per_magnetic_atom": 0}, {"order": "spins opposed in 1/3 of the Co2–Co2 pairs at 5.15 Å and 1/6 at 5.53 Å", "energy_meV_per_magnetic_atom": 7.0}, {"order": "spins opposed in 2/3 of the Co2–Co2 pairs at 5.15 Å and 2/3 at 5.53 Å", "energy_meV_per_magnetic_atom": 11.4}, {"order": "spins opposed in 2/3 of the Co2–Co2 pairs at 5.15 Å and 1/3 at 5.53 Å", "energy_meV_per_magnetic_atom": 15.3}]}, "ground_state": {"method": "r²SCAN+U", "program": "dft", "energy_above_hull_meV_per_atom": 65}, "notes_on_the_results": {"notes": ["By their coarse meshes of k-points, the list's energies can be several meV off.", "This is the lowest state found from 11 collinear starts. The list's distances and energies, per magnetic atom, are from rougher runs with fewer k-points, on the structure relaxed from parallel spins. With the two compared states relaxed and with the full k-points, the best other state of short period (spins opposed in 2/3 of the pairs at 5.15 Å and 2/3 at 5.53 Å) lies 11.1 meV per magnetic atom higher. An order that turns over less often, as with two layers up and two down, or unevenly, as with one spin in four, lies closer to parallel spins, at +6.7 meV per magnetic atom with the full k-points, but isn't counted as the best other state. The list leaves out further states, from +23 up. The atoms that count as magnetic here are half of the Co.", "The electrons with a U may settle in several states, and this is the lowest that a search found in this cell. A run that starts from free atoms' orbitals, with high parallel spins, ends instead in a metal. That lies 78 meV per atom above the lowest state that a search of the orbitals finds, with both on a starting guess that a learned potential had relaxed and DFT hadn't."]}}